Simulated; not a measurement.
{"formula": "Sr2MnMoO6", "space_group": "I4/m", "property": "surface energy and band edges", "of": {"face": "(1 0 1)", "termination": "half a plane of Mn, with O at 0.91 Å beneath it as cut"}, "method": {"name": "r²SCAN+U (U = 1.7 eV on Mn and 2.7 eV on Mo) on a slab", "program": "dft", "known_error": "Magnets with a gap are untested, and on ten faces of other crystals ionisation energies were on average 0.8 eV too low in r²SCAN and 0.4 eV off in HSE06, and up to 1.7 and 1.1 too low. No slab in those tests had a U."}, "notes": ["Those differ slightly, which adds to the error of any difference between the runs, and can by itself fail a check.", "The slab was started in the crystal's magnetic order, and no other was tried at the face.", "The band edges are the crystal's own, and leave out the face's states in the gap.", "The moments are sizes, for each element's outermost atoms, however deep those lie. Each is within a sphere whose radius is about 0.4 of its atom's shortest bond, so a change in that bond at the face changes the value by that alone.", "The cut leaves half of one plane on each side, and a face that ends in a whole plane can have very different values.", "The cut breaks 22.1 Sr–O (2.59 to 3.06 Å) and 11.1 Mn–O (1.94 to 2.21 Å) bonds per nm², for the two new faces together.", "The slab is bare and stoichiometric. A learned potential (PET-OMat) chose its cut and starting positions, from which r²SCAN+U relaxed it, with its middle held. A reconstruction may have been missed.", "The remaining notes are on the crystal's structure and ground state.", "The gap in r²SCAN+U may be too narrow, but a U on Mo or W can also open a gap in a crystal that is really a metal.", "r²SCAN+U can choose the wrong magnetic order, or give one to a crystal that really has none."], "caution": "Some of these results are doubtful; see the notes after them.", "values": {"surface_energy_J_per_m2": 1.1, "ionisation_energy_eV": 3.11, "electron_affinity_eV": 2.35, "gap_at_face_eV": 0.62, "filled_surface_states_above_valence_top_eV": 0.14, "tensile_surface_stress_averaged_over_directions_N_per_m": -1.2, "outer_atoms_move_out_from_slab_middle_A": {"Mn": -0.31}, "moment_within_spheres_of_topmost_atoms_μB": {"Mn": 3.69, "Mo": {"least": 0.05, "greatest": 0.42}}, "their_moment_within_spheres_in_the_crystal_μB": {"Mn": 3.36, "Mo": 0.49}}, "structure": {"cell": {"a": 5.489, "c": 8.206}, "sites": [["Sr", "4d", 0, 0.5, 0.25], ["Mn", "2a", 0, 0, 0], ["Mo", "2b", 0, 0, 0.5], ["O", "4e", 0, 0, 0.2695], ["O", "8h", 0.2008, 0.2904, 0]], "relaxed_in": "r²SCAN+U (U = 1.7 eV on Mn and 2.7 eV on Mo)", "starting_structure": "a calculated one from the Materials Project", "slab": {"atoms": 100, "thickness_A": 22.8, "surface_cell": {"a": 5.65, "b": 9.6, "gamma": 91.9}}}, "ground_state": {"method": "r²SCAN+U", "program": "dft", "energy_above_hull_meV_per_atom": 21, "magnetic_order": "antiferromagnetic"}, "notes_on_the_results": {"notes": ["A calculation of the band edges in HSE06 failed.", "In the slab's middle, the orbitals that have a U started from the crystal's own filling. Near its faces they went on from a thinner slab's, which had started from that too. The free atoms were slightly shaken. Some or all of the outer Mn and Mo ions ended in another filling than the crystal's. The outer ions' other fillings weren't searched, and one may lie lower.", "The remaining notes are on the crystal's structure and ground state.", "Started from a learned potential's guess instead, DFT relaxes the crystal into another form, with space group I4/m and 12.82 Å³ per atom, which is 17 meV per atom lower.", "The crystal lies 21 meV per atom above another structure of this formula, a measured one (COD 1532956) in space group P2_1/c."]}, "run_times": {"this_property": ["The learned potential PET-OMat, first guess at the structure, which DFT may not use (20 atoms): 9 s on 4 vCPUs (AMD EPYC).", "The learned potential PET-OMat, screening and relaxations of candidate slabs, 4 runs: from 89 s (at most 96 atoms, 1 face) to 14 min (at most 200 atoms, 6 faces) on 16 vCPUs (AMD EPYC), summing to 22 min.", "r²SCAN+U relaxation in a fixed cell, 12 runs (spin-polarised): from 54 s (20 atoms, 120 k-points, 6 steps) to 20 min (80 atoms, 9 k-points, cell with vacuum, 27 steps) on 16 vCPUs, summing to 73 min.", "r²SCAN+U single point, 17 runs (spin-polarised): from 15 s (20 atoms, 120 k-points) to 5.2 min (120 atoms, 12 k-points, cell with vacuum) on 16 vCPUs, summing to 36 min.", "r²SCAN+U single point with band energies, 6 runs (spin-polarised): from 8 s (20 atoms, 32 k-points, bands at 1 k-point) to 8.3 min (120 atoms, 12 k-points, bands at 17 k-points, cell with vacuum) on 16 vCPUs, summing to 29 min.", "HSE06 single point with band energies (20 atoms, 32 k-points, bands at 3 k-points, spin-polarised): 70 s on 16 vCPUs (AMD EPYC).", "PBEsol+U single point, 2 runs (20 atoms, 12 k-points, spin-polarised): 5 to 10 s each on 4 vCPUs (AMD EPYC).", "PBEsol+U search for the lowest filling of the orbitals (20 atoms, 12 k-points, spin-polarised, light settings): 45 s on 4 vCPUs (AMD EPYC).", "HSE06 single point with band energies (20 atoms, 32 k-points, bands at 3 k-points, spin-polarised): 3.4 min on 16 vCPUs (AMD EPYC).", "HSE06 single point, 2 runs (spin-polarised, cell with vacuum): 2.3 h (60 atoms, 9 k-points) and 3.1 h (80 atoms, 4 k-points) on 32 vCPUs (Intel Xeon).", "HSE06 single point, with its SCF unconverged, 2 runs (60 atoms, 6 k-points, spin-polarised, cell with vacuum): 16 to 42 min each on 16 vCPUs (AMD EPYC).", "r²SCAN+U single point, 2 runs (100 atoms, spin-polarised, cell with vacuum): 10 min (16 k-points) and 2.1 h (49 k-points) on 32 vCPUs.", "HSE06 single point, unfinished (60 atoms, 9 k-points, spin-polarised, cell with vacuum): 20 h on 16 vCPUs (Intel Xeon).", "Together these used 625 vCPU-hours.", "These runs were for 5 cuts of its faces together."]}}